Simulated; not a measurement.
{"film": "amorphous InGaZnO₄ (cooled at 270 K/ps)", "defect": "an oxygen vacancy", "method": "Plane-wave PAW DFT in VASP 6.6.1, with the potentials In_d, Ga_d_GW, Zn, O and H, at 450 eV, in a periodic amorphous cell of about 72 metal atoms, made self-consistent at the one k-point (¼, ¼, ¼). Each run begins with a rough one in PBEsol, which in a charged cell gives a BRMIX warning, as it starts from neutral atoms. Every run is a single point at a structure that r²SCAN relaxed in our DFT code, in a cell that a learned potential had quenched. A defect's structure is a minimum from a search about one site. It needn't be the lowest there, nor its charge the stable one. The cell has one defect for about 100 O, and a uniform background cancels any charge. Its O are matched to the perfect film's by the least movement, which also names any vacant site, and a distance from the defect is from the nearest of that site and its H. r²SCAN and LAK are meta-GGAs, and HSE06 is a screened hybrid. A shift is a core electron's binding energy, as XPS sees it, less its element's mean in the perfect cell. An initial-state shift has no hole, and is that of the depth of r²SCAN's 1s level, for the metals too. A shift with the hole comes from the cost in total energy of taking an electron from one atom's O 1s, In 3d, Ga 2p or Zn 2p shell and out of the cell, while the valence electrons relax, without spin, and the atoms and the other core electrons are held. That cost less the 1s level's depth is set against its mean over eight O, or two atoms of that metal, drawn at random from the perfect cell, and the difference is added to the initial-state shift. A defect's cell is aligned with the perfect one on the levels of the half of the atoms that lie furthest from the defect. The atoms described are any hydroxyl's O, the nearest metal to any H on metal and, where electrons are trapped, the nearby metal or pair of metals whose spheres gain most s electrons in r²SCAN. Beside an H, those must also match the metals that hold the electrons in our DFT code. If that leaves no O or no metal, the most changed one is added, which is that within 4 Å whose 1s level the defect moves most, up or down. In, Ga and Zn count as bonded to O within 2.65, 2.35 and 2.5 Å, and to H within 2.45, 2.2 and 2.25, and H to O within 1.3.", "film's_making": "The film is modelled by 8 cubic, periodic and stoichiometric cells of 168 atoms, with no surface and no hydrogen of their own. A learned potential cooled each from a melt, at 270 K/ps from 1,900 to 700 K, at no pressure. r²SCAN relaxed the cells to zero pressure, though a cube keeps a shear stress of about 1 GPa, and aged them: it put a vacancy (neutral, and +2) or a proton at each O, or a hydride beside each metal atom, relaxed, undid that and relaxed again, and kept any form that was over 0.04 eV lower with no O–O or metal–metal bond. A wider search can still find lower ones. A sputtered or ALD film isn't made so, and its structure may differ.", "known_errors": "An initial-state shift can have the wrong sign beside a defect: in our first 450 or so defects, r²SCAN's hole added 0.4 to 1.0 eV at a hydroxyl, and took 0.3 to 1.0 eV from a metal with trapped electrons, 0.2 ± 0.1 from a hydride's metal and 0.1 ± 0.2 from an O beside a vacancy. Beside a charged defect that was alone, with no free carriers, the shifts would be roughly 0.2 eV higher for each positive charge and lower for each negative one, which can be 100% of them, and that isn't added. The few drawn atoms leave the zero of the shifts with a hole unsure by about 0.04 eV, or 8% of a shift of 0.5 eV. In five defects' cells, a cutoff of 600 eV or four k-points moved r²SCAN's shifts by at most 0.01 eV, or 2% of their mean size. Between gases, such shifts were within about 5% of those of PySCF with all electrons, though each metal had only two or three gases. No larger cell was tried, and no second code has repeated a film.", "lab_check": "Against hydroxyls' measured O 1s shifts in eight crystalline hydroxides and oxyhydroxides, r²SCAN's were 14% (0.16 eV) off on average, mostly too small, which passes our bar of 25%. LAK's and HSE06's were 12% off. In amorphous InGaZnO₄, ZnGa₂O₄ and ZnAl₂O₄, seven separations of O 1s from a metal's line, less the same in that metal's own oxide, were 92% (0.23 eV) off in r²SCAN, which misses that bar, though the sources themselves scatter by 0.1 to 0.3 eV. The shifts of metal–metal bonds in GaSe and InSe had the right sign and were 33% too small, but are too few for a test. No shift at a vacancy or a hydride was checked.", "series": "XPS shifts: oxygen vacancies in amorphous InGaZnO₄ (cooled at 270 K/ps)", "cell": {"name": "cell 4, site 79", "atoms_with_no_defect": "In24 Ga24 Zn24 O96", "side_Å": 12.87, "film's_density_g/cm³": 5.75}, "charge": "+2", "metals_about_the_vacant_site_in_the_perfect_film": "InGaZn2", "atoms_within_4_Å_of_the_defect_or_described_below,_by_their_numbers_in_this_cell,_xyz_in_Å": "the vacant site: 0.00 0.00 0.00; O 113: -0.40 2.04 -0.36; In 13: 0.85 1.16 -1.69; Ga 26: 1.05 -1.54 1.55; Zn 58: -1.90 1.42 0.56; Zn 61: -1.77 -0.88 -1.46; O 106: 1.36 -0.06 2.48; O 139: -0.94 0.32 -2.67; O 165: -0.58 -2.30 1.66; O 121: 1.53 -0.66 -2.57; O 81: -3.05 0.20 -0.32; O 73: 1.99 -2.45 0.32; O 87: -1.65 -2.67 -0.94; O 161: -1.51 1.77 2.40; In 12: 0.48 1.97 2.93; O 148: 2.61 2.31 -0.97; O 98: 3.75 -0.41 -0.61; Zn 52: 0.11 3.85 0.13; O 122: 1.46 3.21 1.56; Zn 67: -0.90 -3.81 0.40; In 4: 2.83 -2.07 -1.78; Ga 27: -2.02 -1.98 2.79", "atoms": [{"line": "O 1s of atom 106", "is": "the most changed O within 4 Å", "neighbours_(and_how_many_O_each_metal_has)": "Ga at 1.78 Å (3 O), Ga at 1.90 Å (4 O), In at 2.26 Å (5 O)", "from_the_defect_Å": 2.83, "in_the_perfect_film": "Ga at 1.84 Å (4 O), Ga at 1.86 Å (4 O), In at 2.18 Å (5 O)", "moved_from_there_Å": 0.11, "initial-state_shift_in_r²SCAN_eV": 1.04, "of_which_the_change_from_the_perfect_film_eV": 0.64, "shift_with_the_hole_eV": {"r²SCAN": 1.27, "LAK": 1.32, "HSE06": 1.37}}, {"line": "Ga 2p of atom 26", "is": "the most changed metal within 4 Å", "neighbours": "O at 1.78, 1.80 and 1.80 Å; nearest metal Ga at 3.17 Å", "from_the_defect_Å": 2.43, "in_the_perfect_film": "O at 1.84, 1.84, 1.88 and 1.88 Å; nearest metal Zn at 3.14 Å", "moved_from_there_Å": 0.58, "initial-state_shift_in_r²SCAN_eV": 1.43, "of_which_the_change_from_the_perfect_film_eV": 1.25, "shift_with_the_hole_eV": {"r²SCAN": 1.38, "LAK": 1.36, "HSE06": 1.55}}], "other_atoms_within_4_Å": {"columns": "the atom (and its neighbours), its distance from the defect in Å, its initial-state shift in r²SCAN, and the change in that from the perfect film, in eV", "rows": ["O 113 (InZn2, was InZn3) 2.11 -0.24 -0.19", "In 13 (5 O, was 6 O) 2.22 0.08 0.21", "Zn 58 (3 O, was 4 O) 2.44 0.60 0.27", "Zn 61 (4 O) 2.46 0.67 0.63", "O 139 (In2Zn2) 2.85 0.20 0.58", "O 165 (Ga2Zn) 2.90 1.09 0.62", "O 121 (In3) 3.07 0.13 0.24", "O 81 (GaZn3) 3.07 0.40 0.17", "O 73 (InGa2) 3.17 0.95 0.34", "O 87 (InZn3) 3.28 -0.11 0.09", "O 161 (InGaZn) 3.34 0.36 0.00", "In 12 (5 O) 3.56 0.55 0.22", "O 148 (In3Ga) 3.62 0.12 -0.09", "O 98 (InGaZn) 3.82 -0.47 -0.03", "Zn 52 (4 O) 3.85 -0.57 -0.13", "O 122 (In2Zn2) 3.86 0.01 -0.14", "Zn 67 (4 O) 3.94 0.27 0.10", "In 4 (6 O) 3.94 0.53 0.03", "Ga 27 (4 O) 3.98 0.18 0.15"]}, "initial-state_shifts_in_r²SCAN_of_the_cell's_95_O": {"mean_change_from_the_perfect_film_of_the_12_within_4_Å_eV": 0.19, "greatest_eV": {"here": 1.09, "at_the_same_sites_in_the_perfect_film": 0.72}, "number_over_+0.8_eV": {"here": 3, "at_the_same_sites_in_the_perfect_film": 0}}, "rough_addition_to_the_shifts_beside_the_defect_if_it_were_alone,_with_no_background_or_free_carriers,_as_a_point_charge_in_the_film's_calculated_static_permittivity_eV": 0.42, "mean_seconds_for_one_hole_on_16_vCPUs,_with_the_last_two_starting_from_r²SCAN's_orbitals": {"the start in PBEsol": 262, "r²SCAN": 474, "LAK": 498, "HSE06": 2549}, "run_times": ["r²SCAN ground state, with core levels and field gradients, in VASP, 2 runs (167 to 168 atoms): 773 to 1,101 s each on 16 vCPUs (Intel Xeon).", "single points with a core hole in r²SCAN, then LAK, then HSE06, in VASP, 2 runs (167 atoms): 3,653 to 3,915 s each on 16 vCPUs (Intel Xeon).", "LAK ground state, with core levels and field gradients, in VASP (167 atoms): 653 s on 16 vCPUs (Intel Xeon).", "HSE06 ground state, with core levels and field gradients, in VASP (167 atoms): 3,456 s on 16 vCPUs (Intel Xeon)."]}